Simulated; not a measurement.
{"formula": "Y2Co3NiGe4", "space_group": "P-4m2", "property": "magnetic moments under pressure", "method": {"name": "r²SCAN, from cells of slightly less and more volume with the shape and atoms relaxed, at 0 K", "program": "dft", "known_error": "In our tests of r²SCAN on three strongly magnetic metals, the net moment's fall with pressure was within 12% of the measured one in two of them, but three times too small in YFe₂, and in 29 crystals whose d ln m/d ln V was 1 or more, another meta-GGA found no magnetic order in half, and typically differed by a factor of two in the rest."}, "notes": ["The remaining notes are on the crystal's structure and ground state.", "r²SCAN puts the magnetic metals Cr, Fe and Co too low in energy beside many of their compounds, so one that has been made can seem unstable, most of all where that element is among its competing phases.", "r²SCAN can give a metal moments that are too large, or that the real one lacks, and can choose the wrong order."], "structure": {"cell": {"a": 4.067, "c": 9.474}, "sites": [["Y", "2g", 0, 0.5, 0.2496], ["Co", "1a", 0, 0, 0], ["Co", "2g", 0, 0.5, 0.6245], ["Ni", "1b", 0.5, 0.5, 0], ["Ge", "1c", 0.5, 0.5, 0.5], ["Ge", "1d", 0, 0, 0.5], ["Ge", "2g", 0, 0.5, 0.8685]], "relaxed_in": "r²SCAN", "starting_structure": "a calculated one from the Alexandria database"}, "values": {"log_moment_slope_with_log_volume": 2.3, "hydrostatic_bulk_modulus_GPa": 135}, "ground_state": {"method": "r²SCAN", "program": "dft", "energy_above_hull_meV_per_atom": 59, "magnetic_order": "antiferromagnetic"}, "notes_on_the_results": {"notes": ["With 2% less and more volume (steps of 0.02 in ln V), and the shape and atoms relaxed, in the same magnetic order, the pressure changes by +2.83 and −2.59 GPa, which is a bulk modulus of 135 GPa. Each 1% of volume changes a by 0.39% and c by 0.22%.", "The integral of the spin density's size, which is 0.23 μB per atom, changes by −4.49% when squeezed and by +4.71% when stretched, so d ln m/d ln V is 2.30."]}, "run_times": {"this_property": ["r²SCAN relaxation in a fixed cell, 7 runs (20 atoms, 288 k-points, spin-polarised): from 39 s (1 step) to 2.4 min (3 steps) on 16 vCPUs, summing to 9.2 min."]}}